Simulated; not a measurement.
{"material": "amorphous Nb₀.₆Si₀.₄O₂.₃ on monolayer MoTe₂", "family": "amorphous insulators on monolayer channels", "design": {"channel": "MoTe2", "host": "Nb", "guest": "Si", "share": 0.4, "nitrogen": 0}, "what": "one cell of amorphous Nb₀.₆Si₀.₄O₂.₃", "formula": "Nb18O69Si12", "method": "Quenched from the melt with the learned potential PET-MAD, which also gave the vibrations, and relaxed with its cell in r²SCAN (our DFT code). The gap with vibrations is from one snapshot, so its difference from the gap at rest is noisy. A gap is at Γ. It passes over one filled level for every 20 anions, and up to as many empty ones that are spread over fewer than ten atoms. The number of empty levels that are passed over is 1 in r²SCAN, 0 in HSE06, and in dielectric-dependent PBE0 0 at rest and 1 in the snapshot. So those four gaps may not all end on the same level. With no empty level passed over in each, and the same filled ones, the gaps would be 3.72, 4.79, 6.29 and 5.70 eV. Our DFT code is version 0.2.0, and VASP is version 6.6.1, in our patched build r10. PET-MAD gives forces in two ways, as the gradient of its energy and by a quicker direct prediction, which needn't agree with it. This cell was quenched with the gradient, and the glasses in the method's own check against measurements with the direct forces. The optical permittivity is from r²SCAN in VASP.", "check_against_measurements": {"summary": "This method failed its check, against 20 barriers for holes by photoemission on MoS₂ and WS₂ of one or more layers. A change of insulator was 1.31 eV off (root mean square), where 0.5 was allowed and predicting no change gives 1.28. The values were 1.0 eV off, and the worst, one each of TiO₂ and ZnO, 2.5 eV. Three changes of channel on silica were 0.95 eV off, against 0.57. Six conduction edges by internal photoemission were from 0.4 eV too low to 1.4 eV too high. These figures are from before hydrogen was tethered to the anions in the melt. The channel's gap, which the barrier for electrons subtracts, is unchecked, as are the density, the permittivity and the bonds.", "properties": {}}, "caveats": ["By our own rule, a cell is partly crystallised if its cations' strongest Bragg peak is over half a perfect crystal's. Glassy ones have 0.15 to 0.4 of it, and some lie between.", "The hybrid's gaps of these glasses can miss those of real films by about 2 eV either way. Silica's is 9.9 eV against a measured 8.9 (Afanas'ev and Stesmans, 2000)."], "quench_ps": 13.8, "partly_crystallised": false, "density_g_cm3": 3.156, "optical_permittivity_zz": 3.042, "gap_ev": {"r2scan": 3.921, "hse06": 4.786, "dielectric_dependent_pbe0": 6.289, "dielectric_dependent_pbe0_with_vibrations": 5.777}, "cations": {"Nb": {"anions_around": 5.0, "median_bond_angstrom": 1.918}, "Si": {"anions_around": 4.0, "median_bond_angstrom": 1.618}}, "largest_force_left_ev_angstrom": 0.052, "structure_from_learned_potential": {"lattice_angstrom": [[11.787, 0.0, 0.0], [0.0, 11.787, 0.0], [0.0, 0.0, 11.787]], "sites_fractional": [["Nb", 0.0623, 0.5127, 0.2318], ["Nb", 0.961, 0.8783, 0.0964], ["Nb", 0.2599, 0.3723, 0.0948], ["Si", 0.1311, 0.734, 0.417], ["Si", 0.1274, 0.3828, 0.5819], ["O", 0.1306, 0.6483, 0.308], ["O", 0.8777, 0.75, 0.1325], ["Nb", 0.3918, 0.3087, 0.486], ["O", 0.2239, 0.5458, 0.1388], ["O", 0.5307, 0.3922, 0.475], ["O", 0.4198, 0.7808, 0.8295], ["O", 0.6516, 0.5764, 0.4896], ["O", 0.134, 0.2855, 0.679], ["Nb", 0.7061, 0.7278, 0.4777], ["O", 0.3517, 0.7696, 0.1899], ["O", 0.0513, 0.9691, 0.9861], ["O", 0.9664, 0.9672, 0.2294], ["O", 0.8437, 0.1783, 0.4716], ["O", 0.7681, 0.0833, 0.2132], ["O", 0.4723, 0.663, 0.6303], ["O", 0.8198, 0.9765, 0.4396], ["O", 0.3894, 0.0127, 0.2166], ["Nb", 0.5816, 0.7214, 0.9184], ["O", 0.2455, 0.3799, 0.5114], ["Si", 0.6392, 0.0854, 0.7566], ["O", 0.2678, 0.7004, 0.9659], ["Si", 0.9528, 0.7809, 0.587], ["Si", 0.638, 0.3491, 0.7769], ["O", 0.2621, 0.0596, 0.5137], ["O", 0.6254, 0.7938, 0.7856], ["O", 0.239, 0.6671, 0.746], ["O", 0.1973, 0.6762, 0.5227], ["O", 0.523, 0.0232, 0.7168], ["O", 0.988, 0.5613, 0.1033], ["O", 0.7406, 0.0408, 0.6727], ["Si", 0.6434, 0.4472, 0.5322], ["Si", 0.2932, 0.0929, 0.1612], ["O", 0.1879, 0.3533, 0.9711], ["O", 0.8281, 0.9572, 0.0349], ["O", 0.7618, 0.7498, 0.3457], ["Si", 0.8807, 0.3948, 0.8917], ["O", 0.8272, 0.7282, 0.5856], ["O", 0.9692, 0.3178, 0.8255], ["O", 0.0945, 0.1375, 0.8444], ["Nb", 0.7057, 0.0561, 0.0499], ["Nb", 0.2315, 0.703, 0.1184], ["Si", 0.5186, 0.4546, 0.9763], ["O", 0.534, 0.7908, 0.049], ["Nb", 0.8686, 0.0484, 0.5809], ["O", 0.6301, 0.4335, 0.6695], ["O", 0.6062, 0.8384, 0.5436], ["Nb", 0.5038, 0.8004, 0.665], ["O", 0.4183, 0.1988, 0.5979], ["O", 0.948, 0.4707, 0.3288], ["O", 0.9474, 0.9133, 0.6249], ["O", 0.29, 0.0698, 0.7767], ["O", 0.1103, 0.8, 0.1273], ["Si", 0.1489, 0.6389, 0.6473], ["Si", 0.2857, 0.7554, 0.8394], ["O", 0.3153, 0.2243, 0.1354], ["O", 0.9086, 0.5281, 0.8884], ["O", 0.7637, 0.3529, 0.2657], ["O", 0.5497, 0.8418, 0.3048], ["O", 0.1908, 0.854, 0.3804], ["O", 0.4084, 0.428, 0.0492], ["Nb", 0.8782, 0.0735, 0.3218], ["O", 0.8714, 0.3628, 0.0289], ["Nb", 0.8891, 0.6531, 0.9947], ["O", 0.2659, 0.0387, 0.0345], ["O", 0.1337, 0.3743, 0.2121], ["O", 0.756, 0.3701, 0.8424], ["O", 0.3781, 0.2386, 0.3599], ["O", 0.6758, 0.2187, 0.0636], ["O", 0.2099, 0.8709, 0.8406], ["O", 0.5395, 0.3678, 0.8719], ["O", 0.0298, 0.0489, 0.4415], ["O", 0.582, 0.9902, 0.1042], ["O", 0.117, 0.5059, 0.6421], ["Nb", 0.7377, 0.3506, 0.116], ["Nb", 0.8867, 0.331, 0.4066], ["Nb", 0.1708, 0.0128, 0.3966], ["O", 0.0143, 0.3539, 0.5056], ["O", 0.0348, 0.7116, 0.6724], ["O", 0.6284, 0.4558, 0.0647], ["O", 0.3716, 0.892, 0.6213], ["O", 0.6294, 0.22, 0.7338], ["O", 0.1888, 0.0807, 0.2521], ["O", 0.7296, 0.6747, 0.9632], ["Nb", 0.3699, 0.0492, 0.6505], ["Nb", 0.4797, 0.8792, 0.1844], ["O", 0.0052, 0.7675, 0.4593], ["Nb", 0.1752, 0.0141, 0.9057], ["O", 0.7626, 0.3878, 0.4934], ["Si", 0.038, 0.2235, 0.7547], ["O", 0.5116, 0.5785, 0.9176], ["O", 0.9426, 0.2231, 0.2965], ["O", 0.9547, 0.1508, 0.6728], ["O", 0.6712, 0.0621, 0.8889], ["O", 0.9668, 0.7662, 0.937]]}, "structure_after_r2scan": {"lattice_angstrom": [[11.924, 0.093, -0.134], [0.093, 12.011, -0.213], [-0.134, -0.213, 11.443]], "sites_fractional": [["Nb", 0.0613, 0.516, 0.229], ["Nb", 0.9617, 0.881, 0.0854], ["Nb", 0.2604, 0.3796, 0.0874], ["Si", 0.1285, 0.7411, 0.4171], ["Si", 0.1345, 0.3809, 0.5842], ["O", 0.1316, 0.6574, 0.3015], ["O", 0.8817, 0.7593, 0.1344], ["Nb", 0.3997, 0.3039, 0.4914], ["O", 0.2239, 0.55, 0.1376], ["O", 0.5421, 0.3779, 0.4846], ["O", 0.4143, 0.769, 0.8228], ["O", 0.6541, 0.5658, 0.5077], ["O", 0.1386, 0.2938, 0.6892], ["Nb", 0.7048, 0.7112, 0.4798], ["O", 0.3503, 0.7829, 0.1994], ["O", 0.0445, 0.9664, 0.9689], ["O", 0.9722, 0.9767, 0.2219], ["O", 0.8494, 0.1801, 0.4717], ["O", 0.7602, 0.0753, 0.2177], ["O", 0.4392, 0.6509, 0.6062], ["O", 0.8289, 0.978, 0.4365], ["O", 0.3918, 0.0279, 0.2171], ["Nb", 0.5724, 0.7139, 0.9129], ["O", 0.2535, 0.3736, 0.5184], ["Si", 0.6451, 0.087, 0.7464], ["O", 0.2708, 0.7077, 0.9757], ["Si", 0.9533, 0.7872, 0.5883], ["Si", 0.6416, 0.3413, 0.7849], ["O", 0.2622, 0.0598, 0.5153], ["O", 0.613, 0.7641, 0.7679], ["O", 0.2317, 0.6592, 0.753], ["O", 0.193, 0.6803, 0.5237], ["O", 0.5304, 0.024, 0.7079], ["O", 0.9824, 0.5684, 0.1031], ["O", 0.7488, 0.0439, 0.6651], ["Si", 0.6519, 0.4379, 0.5433], ["Si", 0.2907, 0.1028, 0.1638], ["O", 0.197, 0.3667, 0.9535], ["O", 0.8233, 0.9559, 0.0327], ["O", 0.7432, 0.7158, 0.3373], ["Si", 0.8802, 0.3937, 0.9025], ["O", 0.8274, 0.7427, 0.5854], ["O", 0.9735, 0.322, 0.836], ["O", 0.1061, 0.1459, 0.8526], ["Nb", 0.7019, 0.0555, 0.0474], ["Nb", 0.2306, 0.7084, 0.132], ["Si", 0.5197, 0.4522, 0.9825], ["O", 0.5225, 0.7952, 0.0407], ["Nb", 0.8807, 0.0523, 0.5814], ["O", 0.6397, 0.4315, 0.6846], ["O", 0.5873, 0.8102, 0.5276], ["Nb", 0.4855, 0.7799, 0.65], ["O", 0.4171, 0.1941, 0.6014], ["O", 0.9579, 0.4696, 0.3326], ["O", 0.9559, 0.9181, 0.6301], ["O", 0.2961, 0.063, 0.7814], ["O", 0.1101, 0.8058, 0.123], ["Si", 0.1439, 0.6379, 0.6464], ["Si", 0.2823, 0.7519, 0.8437], ["O", 0.3048, 0.2293, 0.1283], ["O", 0.8913, 0.5258, 0.8907], ["O", 0.7661, 0.362, 0.2769], ["O", 0.5617, 0.8701, 0.2935], ["O", 0.1863, 0.8579, 0.3843], ["O", 0.4121, 0.4281, 0.0567], ["Nb", 0.8789, 0.0744, 0.3193], ["O", 0.8784, 0.3695, 0.0441], ["Nb", 0.879, 0.6577, 0.995], ["O", 0.2585, 0.0348, 0.0385], ["O", 0.13, 0.3799, 0.1976], ["O", 0.7576, 0.3514, 0.8597], ["O", 0.3837, 0.2355, 0.3587], ["O", 0.6883, 0.2182, 0.0697], ["O", 0.2123, 0.8685, 0.8361], ["O", 0.5413, 0.3609, 0.8771], ["O", 0.0309, 0.0537, 0.4491], ["O", 0.5725, 0.9966, 0.0854], ["O", 0.1146, 0.5075, 0.6331], ["Nb", 0.742, 0.3529, 0.1217], ["Nb", 0.8924, 0.3301, 0.4076], ["Nb", 0.1678, 0.0154, 0.3967], ["O", 0.0254, 0.3444, 0.5027], ["O", 0.0314, 0.7113, 0.6724], ["O", 0.6304, 0.4547, 0.0724], ["O", 0.3696, 0.8912, 0.6148], ["O", 0.6312, 0.2188, 0.7255], ["O", 0.1893, 0.0892, 0.2561], ["O", 0.7207, 0.6798, 0.9672], ["Nb", 0.3755, 0.0455, 0.6519], ["Nb", 0.4756, 0.8923, 0.1772], ["O", 0.0024, 0.7717, 0.4563], ["Nb", 0.1736, 0.0119, 0.9024], ["O", 0.7744, 0.3857, 0.5066], ["Si", 0.0468, 0.2309, 0.7634], ["O", 0.511, 0.5715, 0.9209], ["O", 0.9369, 0.2227, 0.2889], ["O", 0.9647, 0.1554, 0.6785], ["O", 0.677, 0.0668, 0.8819], ["O", 0.9537, 0.7641, 0.9292]]}, "run_times": ["r²SCAN and HSE06 on the channel in our DFT code, 2 runs (3 to 12 atoms): 17 to 235 s each on 16 vCPUs (AMD EPYC, Intel Xeon).", "melt and quench of the film with PET-MAD, 16 runs (154 atoms): 963 to 2,609 s each on 4 vCPUs (AMD EPYC, Intel Xeon).", "relaxation of the sheet on the film with PET-MAD and D3, 16 runs (190 atoms): 459 to 737 s each on 4 vCPUs (AMD EPYC).", "r²SCAN+rVV10 relaxation of the stack in our DFT code, 16 runs (190 atoms): 121 to 253 s each on 16 vCPUs (AMD EPYC, Intel Xeon).", "melt, quench and vibrations of the glass with PET-MAD, on its energy's gradient, 6 runs (99 atoms): 3,130 to 3,443 s each on 4 vCPUs (AMD EPYC).", "r²SCAN relaxation of the glass in our DFT code, 6 runs (99 atoms): 164 to 548 s each on 16 vCPUs (AMD EPYC, Intel Xeon).", "levels of the glass in our DFT code, once with HSE06 and twice with dielectric-dependent PBE0, 6 runs (99 atoms): 202 to 544 s each on 16 vCPUs (AMD EPYC, Intel Xeon)."]}